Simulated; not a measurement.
{"formula": "NiAs2O4", "space_group": "P4_2/mbc", "property": "dielectric response", "method": {"name": "r²SCAN+U (U = 2.4 eV on Ni) finite displacements for the vibrations and the Born charges, by forces and Berry phases, and HSE06 perturbation theory for the electronic permittivity, at 0 K, in its magnetic order", "program": "dft", "known_error": "In our tests of this method on magnetic insulators in which HSE06 gave a value, most of them with a U, the electronic permittivity was typically 5% from the measured one (12 crystals, whose mean errors reached 10%), and the static one typically 7% (15, many measured at room temperature, whose mean errors reached 21%)."}, "notes": ["The indices and the reflectance, at normal incidence, hold well below the gap and above the vibrations, and the polarisability is by Clausius and Mossotti's relation. A single permittivity is a mean over directions, and the single index and the reflectance follow from the mean electronic permittivity. The principal indices are listed lowest first, and the birefringence is their spread.", "Tensors have x along a and y in the plane of a and b, and a Born tensor is that of the atom at its site's listed position, with a row for each direction of the field. An element's sites are numbered in the structure's order.", "The listed frequencies are harmonic, at Γ and transverse, with each degenerate set given once. Stability away from Γ wasn't calculated.", "The remaining notes are on the crystal's structure and ground state.", "In our tests on oxides of divalent Mn or Ni, the gap in r²SCAN with a U was mostly too narrow, by up to 1.8 eV.", "r²SCAN+U can choose the wrong magnetic order, or give one to a crystal that really has none."], "caution": "Some of these results are doubtful; see the notes after them.", "structure": {"cell": {"a": 8.263, "c": 5.642}, "sites": [["Ni", "4d", 0, 0.5, 0.25], ["As", "8h", 0.1709, 0.1848, 0], ["O", "8g", 0.1823, 0.6823, 0.25], ["O", "8h", 0.1368, 0.3917, 0]], "relaxed_in": "r²SCAN+U (U = 2.4 eV on Ni)", "starting_structure": "a calculated one from the Materials Project"}, "values": {"static_permittivity": 8.08, "electronic_permittivity": 3.91, "ionic_permittivity": 4.17, "refractive_index": 1.98, "principal_refractive_indices": [1.932, 1.932, 2.065], "birefringence": 0.133, "reflectance_below_the_gap": 0.108, "electronic_polarisability_Å3_per_formula_unit": 11.3, "static_permittivity_tensor": [[6.61, 0, 0], [0, 6.61, 0], [0, 0, 11.0]], "electronic_permittivity_tensor": [[3.73, 0, 0], [0, 3.73, 0], [0, 0, 4.26]], "born_charges_e": [{"site": "Ni", "mean": 2.22, "tensor": [[2.34, -0.07, 0], [-0.07, 2.34, 0], [0, 0, 1.99]]}, {"site": "As", "mean": 2.81, "tensor": [[2.23, -0.78, 0], [-0.58, 2.67, 0], [0, 0, 3.54]]}, {"site": "O1", "mean": -2.07, "tensor": [[-1.54, -0.3, 0.46], [-0.3, -1.54, -0.46], [1.11, -1.11, -3.13]]}, {"site": "O2", "mean": -1.86, "tensor": [[-1.29, 0.93, 0], [0.22, -2.87, 0], [0, 0, -1.41]]}], "infrared_active_frequencies_cm-1": [111, 120, 133, 163, 206, 206, 267, 290, 381, 400, 445, 454, 534, 593, 727, 766], "permittivity_that_each_adds": [0.17, 0.45, 0.01, 0.03, 0.11, 0.03, 0.17, 0.0, 0.59, 0.02, 0.32, 1.46, 0.39, 0.04, 0.36, 0.02], "other_optical_frequencies_cm-1": [57, 79, 91, 107, 123, 140, 145, 150, 157, 165, 165, 177, 201, 202, 216, 219, 248, 253, 263, 281, 294, 333, 357, 382, 406, 408, 416, 431, 436, 441, 457, 462, 495, 517, 519, 537, 565, 568, 592, 634, 740, 780, 793, 826], "highest_polar_longitudinal_frequency_cm-1": 800}, "ground_state": {"method": "r²SCAN+U", "program": "dft", "energy_above_hull_meV_per_atom": 0, "magnetic_order": "antiferromagnetic"}, "notes_on_the_results": {"notes": ["Perturbation theory here doesn't take r²SCAN with spin, so the electronic permittivity is HSE06's, on the same structure. The field's k-mesh was a little too coarse. So HSE06's response is corrected by half of the change that PBEsol+U shows from that mesh to a converged one, since HSE06's electronic permittivity changed by about that share in our tests. Uncorrected, the mean electronic permittivity is 3.87.", "Of the 4.17 that the ions add to the mean permittivity, 1.46 comes from the vibration at 454 cm⁻¹ (kinetic energy 89% O and 11% As), 0.59 from that at 381 cm⁻¹ (78% O and 16% As) and 0.45 from that at 120 cm⁻¹ (48% O, 28% As and 24% Ni). The lowest vibration that adds 0.1 or more is at 111 cm⁻¹ (65% As, 23% O and 11% Ni), and adds 0.17. The polar vibrations' mean frequency, weighted by what each adds and taken over inverse squares, is 249 cm⁻¹.", "The lowest optical vibration's kinetic energy is 71% As and 29% O, and the highest one's 87% O and 13% As.", "The structure's symmetry forbids piezoelectricity.", "For comparison, the crystal was relaxed again and calculated wholly in PBEsol, with a U of 6.2 eV on Ni. Its volume there is 0.3% smaller. Its gap on the k-mesh is then 2.79 eV. That gives a mean electronic permittivity of 4.45 and a static one of 9.05, with the lowest vibration at 48 cm⁻¹. That relaxation, and any run in PBEsol with phonons or Berry phases, count in this record's times, but not in its values."]}, "run_times": {"this_property": ["r²SCAN+U finite-difference Γ-point phonons with their ground state (28 atoms, 24 k-points, spin-polarised): 13 min on 16 vCPUs (AMD EPYC).", "r²SCAN+U single point with Berry-phase polarisation, 10 runs (28 atoms, 36 k-points, spin-polarised): 2.1 to 13 min each on 4 vCPUs, summing to 81 min.", "r²SCAN+U single point with Berry-phase polarisation, 4 runs (28 atoms, 36 k-points, spin-polarised): 73 s to 4.6 min each on 16 vCPUs, summing to 9.2 min.", "HSE06 single point (28 atoms, 8 k-points, spin-polarised): 25 s on 16 vCPUs (AMD EPYC).", "HSE06 DFPT permittivity and Born charges with their ground state (28 atoms, 8 k-points, spin-polarised): 21 min on 32 vCPUs (AMD EPYC).", "PBEsol+U single point (28 atoms, 24 k-points, spin-polarised): 21 s on 4 vCPUs (Intel Xeon Platinum 8488C).", "PBEsol+U single point, 2 runs (28 atoms, 175 k-points, spin-polarised): 14 to 24 s each on 16 vCPUs.", "PBEsol+U single point with band energies, 2 runs (28 atoms, 175 k-points, spin-polarised): 4 s (bands at 35 k-points) and 4 s (bands at 50 k-points) on one H100 GPU.", "PBEsol+U single point with band energies (28 atoms, 175 k-points, bands at 10 k-points, spin-polarised): 26 s on 16 vCPUs (AMD EPYC).", "PBEsol+U single point with band energies (28 atoms, 175 k-points, bands at 8 k-points, spin-polarised): 1.8 min on 4 vCPUs (AMD EPYC 7R32).", "PBEsol+U DFPT permittivity and Born charges with their ground state (28 atoms, 8 k-points, spin-polarised): 5.5 min on 4 vCPUs (Intel Xeon 6975P-C).", "PBEsol+U DFPT permittivity and Born charges with their ground state (28 atoms, 54 k-points, 96-point k-mesh for the field's response in a reduced basis, spin-polarised): 11 min on 16 vCPUs (Intel Xeon).", "PBEsol+U relaxation (28 atoms, 24 k-points, spin-polarised, 6 steps): 44 s on 4 vCPUs (Intel Xeon 6975P-C).", "PBEsol+U DFPT Γ-point phonons, permittivity and Born charges with their ground state (28 atoms, 48 k-points, 96-point k-mesh for the field's response in a reduced basis, spin-polarised): 4.4 min on one H100 GPU.", "Together these used 26 vCPU-hours and 4.5 min of an H100."]}}